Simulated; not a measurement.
{"formula": "HfO2", "crystal": "monoclinic HfO2", "space_group": "P2_1/c", "property": "how much a point defect lowers the lattice thermal conductivity", "of": {"defect": "H on O's site", "site": "4e (0.4295, 0.1655, 0.6568)", "charge": 1, "unpaired_electrons": 0, "guest's_distance_from_that_site_in_r²SCAN_Å": 0.06, "masses_amu": {"H": 1.0, "O": 16.0}, "1e20_per_cm3_as_percent_of_the_atoms": 0.11}, "series": ["Defects on O's site in monoclinic HfO2, at a charge of +1, as scatterers of heat", "H on O's site in monoclinic HfO2, at each charge, as a scatterer of heat", "H on O's site in different crystals, at a charge of +1, as a scatterer of heat"], "method": {"programs": "VASP 6.6.1 for the forces, phono3py 4.13 for three-phonon scattering and the Boltzmann equation, FourPhonon 1.3 for four-phonon scattering, and our own scripts for the sum over the three lowest branches, isotope scattering (by Tamura's formula), relaxations, force constants and T-matrix", "steps": ["The defect's spin and starting structure were taken from a separate search of ours in VASP, among several structures. By that search's energies in r²SCAN, set against HSE06's band edges, this is its stable charge for Fermi levels from 0 to 5.02 eV above the valence-band top, in a gap of 5.68 eV.", "It was relaxed in r²SCAN in supercells of 72 and 144 sites, and from r²SCAN's structure in HSE06 and in PBEsol in 72, each at that method's own lattice constants, in a uniform background charge. Its distances and stretching constants are given for the large supercell in r²SCAN, and for the small one in the other two.", "In each of those, force constants were calculated for the guest and its first neighbours, and for any far-moved or spin-bearing atoms and their neighbours, by moves of ±0.02 Å, with symmetry used for equivalent atoms. In r²SCAN's small supercell that was done for the nearest 14 atoms, out to about the second neighbours, and every method takes the outer ones' part from there. HSE06 and PBEsol take the change from the small supercell to the large one from r²SCAN. Further out, to about 9 Å, the change in the force constants comes from the defect's strain and the pure crystal's third-order constants.", "Each phonon's rate of scattering is the T-matrix's, which holds to all orders for one defect in an endless crystal (after Mingo and others, 2010). It's averaged over the defect's orientations, multiplied by the concentration, and added to the phonon's other rates. A rate that is given for a frequency is a weighted mean over the phonons within about 12% of it, each scaled to it as the fourth power (or within about 20% and as the square, for the pure crystal's). So near a sharp resonance it can be far from the rate at that very frequency. Mass and bonds interfere, so their separate parts don't add up to the whole. A resonance here is a frequency at which one scattering channel's phase shift rises through an odd multiple of π/2, where that channel scatters as strongly as it can. It may be sharp or very broad, and is counted only if the shift goes on by at least 0.1π before it falls back. The shifts are found with the crystal's spectrum smoothed over about 0.2% of its highest frequency, so a resonance that needs a sharper feature of that spectrum, such as a flat band's edge, isn't counted. In 200 tests on coarser grids of frequencies and wavevectors, 96% gave the same result within 3%. In the others the lowest resonance moved by up to 60%, or was found on only one grid.", "The pure crystal was relaxed in each method, at 0 K and with no thermal expansion. HSE06's was relaxed in r²SCAN with the hybrid's change in the forces and stress added, as found in a supercell of 72 atoms.", "Its harmonic force constants come from moving each atom by ±0.02 Å, in r²SCAN in a supercell of 144 atoms. HSE06's and PBEsol's are those, plus the method's own difference from r²SCAN in 72 atoms. Each supercell has one k-point, away from Γ, and a cutoff of 420 eV. The dipoles' long-range part has VASP's Born charges in PBEsol, and the electronic permittivity in r²SCAN from our DFT code. It's multiplied by 1.03 in HSE06 and 0.92 in PBEsol, as fitted to their distant force constants.", "Its third- and fourth-order constants were fitted to the forces in small, randomly shaken supercells, in r²SCAN and in PBEsol. HSE06 has no fit of its own. It takes r²SCAN's, with the third order multiplied by 1.02, the ratio of the two methods' cubic forces in one shaken supercell.", "The conductivity is the lattice's alone, with three-phonon, four-phonon and natural isotope scattering, and is a mean over directions unless one is named. Relaxation times were summed over a mesh of 2,197 wavevectors, except in the three lowest branches, which our own script summed over 6,000 distinct ones that crowd towards Γ. There the three- and four-phonon rates are interpolated, with the three-phonon ones near Γ calculated on meshes two and four times as fine. For longer waves than were calculated, both are taken to fall as the square of the frequency. What the full solution of the Boltzmann equation adds to the relaxation times' result was taken from a mesh of 125 wavevectors, and the tunnelling between branches was added."], "known_error": "This method missed our pass mark against measurements at 300 K. For 11 impurities that give few free carriers, r²SCAN's added thermal resistivity is typically off by a factor of 1.6, either way, where the mark was 1.5. The worst three are off by 2.5 to 3, and the conductivity itself typically by 22%. Of 21 pairs of their samples that differ clearly, 15 are in the right order. A twelfth impurity gave no result. No oxide is in that check. It's much worse for dopants that give free carriers. For five in Si, 3C-SiC and GaN, the measured added resistivity is typically four times r²SCAN's, and can be far more, probably because the carriers' own scattering is left out. So these values aren't those of a crystal with that many free carriers. The change in the force constants is cut off beyond the nearest atoms, in every method alike. Against r²SCAN's own forces for a frozen sound wave, on ten dopants, that put the bonds' part of the scattering off by about 10% in the middle of the acoustic band, and by a typical factor of 1.5 (2.7 at worst) at the lowest frequencies tested, either way. Against published calculations of 12 defects, r²SCAN's added resistivity is within 40% for nine. For three shallow dopants it's about two to four times smaller than theirs, which we haven't explained."}, "results": {"r²SCAN": {"mean_conductivity_at_300_K_without_free_carriers_W_per_m_K": {"pure": 13.1, "1e17 per cm³": 13.1, "1e18 per cm³": 13.1, "1e19 per cm³": 13.0, "1e20 per cm³": 12.1, "1e21 per cm³": 8.4}, "defects_per_cm3_that_lower_it_by": {"a tenth": 1.4e+20, "half": "over 1e21"}, "with_1e20_defects_per_cm3": {"fall_at_300_K_percent": 7.5, "added_thermal_resistivity_at_300_K_m_K_per_kW": 6.2, "conductivity_at_300_K_with_part_of_the_scattering_W_per_m_K": {"the change of mass alone": 13.0, "the change of the bonds alone": 12.0}, "other_conductivities_W_per_m_K": {"along a, at 300 K": {"pure": 13.1, "with_defects": 12.1}, "along b, at 300 K": {"pure": 14.9, "with_defects": 13.7}, "across a and b, at 300 K": {"pure": 11.2, "with_defects": 10.5}, "at 200 K": {"pure": 21.7, "with_defects": 19.0}, "at 400 K": {"pure": 9.51, "with_defects": 9.02}, "at 600 K": {"pure": 6.32, "with_defects": 6.12}, "with boundaries that limit free paths to 20 nm, at 300 K": {"pure": 5.41, "with_defects": 5.09}, "with boundaries that limit free paths to 100 nm, at 300 K": {"pure": 8.42, "with_defects": 7.76}, "with boundaries that limit free paths to 1000 nm, at 300 K": {"pure": 11.4, "with_defects": 10.4}}, "below_which_half_of_the_heat_is_carried_by_relaxation_times_at_300_K": {"frequency_THz": {"pure": 2.3}, "free_path_nm": {"pure": 41}}, "mean_scattering_rates_of_phonons_at_300_K_per_ns": {"1.5 THz": {"by_the_defects": 1.2, "by_their_mass_alone": 0.0082, "by_their_bonds_alone": 1.2, "in_the_pure_crystal": 40}, "2 THz": {"by_the_defects": 4.6, "by_their_mass_alone": 0.023, "by_their_bonds_alone": 4.5, "in_the_pure_crystal": 61}, "3 THz": {"by_the_defects": 18, "by_their_mass_alone": 0.11, "by_their_bonds_alone": 18, "in_the_pure_crystal": 120}, "4 THz": {"by_the_defects": 26, "by_their_mass_alone": 0.52, "by_their_bonds_alone": 26, "in_the_pure_crystal": 180}, "6 THz": {"by_the_defects": 45, "by_their_mass_alone": 6.9, "by_their_bonds_alone": 55, "in_the_pure_crystal": 330}, "8 THz": {"by_the_defects": 58, "by_their_mass_alone": 27, "by_their_bonds_alone": 81, "in_the_pure_crystal": 670}}}, "lowest_resonance": {"frequency_THz": 8.2}, "the_guest's_neighbours": [{"to": "1 Hf", "distance_Å": 2.09, "stretching_constant_eV_per_Å2": 1.5}, {"to": "1 Hf", "distance_Å": 2.16, "stretching_constant_eV_per_Å2": 0.1}, {"to": "1 Hf", "distance_Å": 2.18, "stretching_constant_eV_per_Å2": 0.1}, {"to": "1 O", "distance_Å": 2.43, "stretching_constant_eV_per_Å2": 2.1}, {"to": "1 O", "distance_Å": 2.47, "stretching_constant_eV_per_Å2": 1.9}], "O's_neighbours_in_the_pure_crystal": [{"to": "1 Hf", "distance_Å": 2.03, "stretching_constant_eV_per_Å2": 7.6}, {"to": "1 Hf", "distance_Å": 2.04, "stretching_constant_eV_per_Å2": 6.7}, {"to": "1 Hf", "distance_Å": 2.13, "stretching_constant_eV_per_Å2": 3.9}, {"to": "1 O", "distance_Å": 2.52, "stretching_constant_eV_per_Å2": 4.9}, {"to": "1 O", "distance_Å": 2.56, "stretching_constant_eV_per_Å2": 4.6}], "principal_stiffnesses_against_moving_that_atom_alone_eV_per_Å2": {"H": [2.1, 4.6, 7.0], "O in the pure crystal": [5.1, 15.2, 26.8]}}, "HSE06": {"mean_conductivity_at_300_K_without_free_carriers_W_per_m_K": {"pure": 13.0, "1e17 per cm³": 13.0, "1e18 per cm³": 13.0, "1e19 per cm³": 12.9, "1e20 per cm³": 12.1, "1e21 per cm³": 8.39}, "defects_per_cm3_that_lower_it_by": {"a tenth": 1.4e+20, "half": "over 1e21"}, "with_1e20_defects_per_cm3": {"fall_at_300_K_percent": 7.5, "added_thermal_resistivity_at_300_K_m_K_per_kW": 6.2, "conductivity_at_300_K_with_part_of_the_scattering_W_per_m_K": {"the change of mass alone": 13.0, "the change of the bonds alone": 12.0}, "other_conductivities_W_per_m_K": {"along a, at 300 K": {"pure": 13.2, "with_defects": 12.2}, "along b, at 300 K": {"pure": 14.6, "with_defects": 13.4}, "across a and b, at 300 K": {"pure": 11.4, "with_defects": 10.6}, "at 200 K": {"pure": 21.7, "with_defects": 18.9}, "at 400 K": {"pure": 9.49, "with_defects": 9.0}, "at 600 K": {"pure": 6.31, "with_defects": 6.12}, "with boundaries that limit free paths to 20 nm, at 300 K": {"pure": 5.4, "with_defects": 5.08}, "with boundaries that limit free paths to 100 nm, at 300 K": {"pure": 8.4, "with_defects": 7.73}, "with boundaries that limit free paths to 1000 nm, at 300 K": {"pure": 11.3, "with_defects": 10.4}}, "below_which_half_of_the_heat_is_carried_by_relaxation_times_at_300_K": {"frequency_THz": {"pure": 2.3}, "free_path_nm": {"pure": 41}}, "mean_scattering_rates_of_phonons_at_300_K_per_ns": {"1.5 THz": {"by_the_defects": 1.2, "by_their_mass_alone": 0.0078, "by_their_bonds_alone": 1.2, "in_the_pure_crystal": 40}, "2 THz": {"by_the_defects": 4.5, "by_their_mass_alone": 0.022, "by_their_bonds_alone": 4.5, "in_the_pure_crystal": 61}, "3 THz": {"by_the_defects": 18, "by_their_mass_alone": 0.098, "by_their_bonds_alone": 18, "in_the_pure_crystal": 120}, "4 THz": {"by_the_defects": 26, "by_their_mass_alone": 0.49, "by_their_bonds_alone": 26, "in_the_pure_crystal": 190}, "6 THz": {"by_the_defects": 46, "by_their_mass_alone": 6.7, "by_their_bonds_alone": 59, "in_the_pure_crystal": 330}, "8 THz": {"by_the_defects": 56, "by_their_mass_alone": 24, "by_their_bonds_alone": 78, "in_the_pure_crystal": 670}}}, "lowest_resonance": {"frequency_THz": 8.2}, "the_guest's_neighbours": [{"to": "1 Hf", "distance_Å": 2.09, "stretching_constant_eV_per_Å2": 1.4}, {"to": "1 Hf", "distance_Å": 2.16, "stretching_constant_eV_per_Å2": 0.0}, {"to": "1 Hf", "distance_Å": 2.18, "stretching_constant_eV_per_Å2": 0.1}, {"to": "1 O", "distance_Å": 2.42, "stretching_constant_eV_per_Å2": 2.1}, {"to": "1 O", "distance_Å": 2.46, "stretching_constant_eV_per_Å2": 2.1}], "O's_neighbours_in_the_pure_crystal": [{"to": "1 Hf", "distance_Å": 2.03, "stretching_constant_eV_per_Å2": 7.2}, {"to": "1 Hf", "distance_Å": 2.04, "stretching_constant_eV_per_Å2": 6.5}, {"to": "1 Hf", "distance_Å": 2.12, "stretching_constant_eV_per_Å2": 4.1}, {"to": "1 O", "distance_Å": 2.52, "stretching_constant_eV_per_Å2": 5.0}, {"to": "1 O", "distance_Å": 2.55, "stretching_constant_eV_per_Å2": 5.0}], "principal_stiffnesses_against_moving_that_atom_alone_eV_per_Å2": {"H": [2.1, 4.7, 7.1], "O in the pure crystal": [5.2, 15.7, 27.0]}}, "PBEsol": {"mean_conductivity_at_300_K_without_free_carriers_W_per_m_K": {"pure": 13.2, "1e17 per cm³": 13.2, "1e18 per cm³": 13.2, "1e19 per cm³": 13.1, "1e20 per cm³": 12.2, "1e21 per cm³": 8.56}, "defects_per_cm3_that_lower_it_by": {"a tenth": 1.4e+20, "half": "over 1e21"}, "with_1e20_defects_per_cm3": {"fall_at_300_K_percent": 7.4, "added_thermal_resistivity_at_300_K_m_K_per_kW": 6.0, "conductivity_at_300_K_with_part_of_the_scattering_W_per_m_K": {"the change of mass alone": 13.2, "the change of the bonds alone": 12.2}, "other_conductivities_W_per_m_K": {"along a, at 300 K": {"pure": 13.0, "with_defects": 12.1}, "along b, at 300 K": {"pure": 15.4, "with_defects": 14.1}, "across a and b, at 300 K": {"pure": 11.3, "with_defects": 10.5}, "at 200 K": {"pure": 22.2, "with_defects": 19.4}, "at 400 K": {"pure": 9.56, "with_defects": 9.07}, "at 600 K": {"pure": 6.33, "with_defects": 6.14}, "with boundaries that limit free paths to 20 nm, at 300 K": {"pure": 5.37, "with_defects": 5.05}, "with boundaries that limit free paths to 100 nm, at 300 K": {"pure": 8.44, "with_defects": 7.78}, "with boundaries that limit free paths to 1000 nm, at 300 K": {"pure": 11.4, "with_defects": 10.5}}, "below_which_half_of_the_heat_is_carried_by_relaxation_times_at_300_K": {"frequency_THz": {"pure": 2.3}, "free_path_nm": {"pure": 42}}, "mean_scattering_rates_of_phonons_at_300_K_per_ns": {"1.5 THz": {"by_the_defects": 1.2, "by_their_mass_alone": 0.0086, "by_their_bonds_alone": 1.1, "in_the_pure_crystal": 40}, "2 THz": {"by_the_defects": 4.3, "by_their_mass_alone": 0.025, "by_their_bonds_alone": 4.2, "in_the_pure_crystal": 60}, "3 THz": {"by_the_defects": 18, "by_their_mass_alone": 0.12, "by_their_bonds_alone": 18, "in_the_pure_crystal": 120}, "4 THz": {"by_the_defects": 26, "by_their_mass_alone": 0.61, "by_their_bonds_alone": 27, "in_the_pure_crystal": 180}, "6 THz": {"by_the_defects": 44, "by_their_mass_alone": 7.4, "by_their_bonds_alone": 53, "in_the_pure_crystal": 320}, "8 THz": {"by_the_defects": 59, "by_their_mass_alone": 31, "by_their_bonds_alone": 81, "in_the_pure_crystal": 670}}}, "lowest_resonance": "none up to 7.9 THz, below which over 90% of the pure crystal's heat is carried", "the_guest's_neighbours": [{"to": "1 Hf", "distance_Å": 2.1, "stretching_constant_eV_per_Å2": 1.6}, {"to": "1 Hf", "distance_Å": 2.16, "stretching_constant_eV_per_Å2": 0.3}, {"to": "1 Hf", "distance_Å": 2.17, "stretching_constant_eV_per_Å2": 0.4}, {"to": "1 O", "distance_Å": 2.42, "stretching_constant_eV_per_Å2": 1.9}, {"to": "1 O", "distance_Å": 2.46, "stretching_constant_eV_per_Å2": 1.8}], "O's_neighbours_in_the_pure_crystal": [{"to": "1 Hf", "distance_Å": 2.03, "stretching_constant_eV_per_Å2": 7.2}, {"to": "1 Hf", "distance_Å": 2.04, "stretching_constant_eV_per_Å2": 6.7}, {"to": "1 Hf", "distance_Å": 2.12, "stretching_constant_eV_per_Å2": 4.1}, {"to": "1 O", "distance_Å": 2.52, "stretching_constant_eV_per_Å2": 4.6}, {"to": "1 O", "distance_Å": 2.56, "stretching_constant_eV_per_Å2": 4.5}], "principal_stiffnesses_against_moving_that_atom_alone_eV_per_Å2": {"H": [1.8, 4.5, 6.9], "O in the pure crystal": [4.8, 14.6, 26.2]}}}, "agreement": "At 300 K, 1e20 of these defects per cm³ lower the mean conductivity by 7.5% in r²SCAN, 7.5% in HSE06 and 7.4% in PBEsol. So the methods agree closely on the added resistivity, whose largest value is 1.04 times the smallest. Beside that of the O that it replaces, the guest's mean stiffness is 71% lower in r²SCAN, 71% lower in HSE06 and 71% lower in PBEsol. In every method the change of the bonds alone scatters more than that of mass. The lowest resonance is at 8.2 THz in r²SCAN and 8.2 THz in HSE06, but PBEsol has none in the range that was searched.", "structure": {"host": {"cell_in_Å": {"r²SCAN": {"a": 5.09, "b": 5.158, "c": 5.266, "β": 99.473}, "HSE06": {"a": 5.091, "b": 5.147, "c": 5.263, "β": 99.523}, "PBEsol": {"a": 5.075, "b": 5.156, "c": 5.243, "β": 99.625}}, "sites_in_r²SCAN": [["Hf", "4e", 0.2237, 0.0417, 0.2922], ["O", "4e", 0.0523, 0.7422, 0.5209], ["O", "4e", 0.4295, 0.1655, 0.6568]], "starting_structure": "a measured one from the Crystallography Open Database"}, "the_guest's_place_in_r²SCAN_as_fractions_of_the_cell": [0.439, 0.165, 0.651], "nearby_atoms_in_r²SCAN_in_Å_from_the_guest_with_x_along_a_and_y_in_the_plane_of_a_and_b": [["H", 0.0, 0.0, 0.0], ["Hf", 1.75, -1.11, 0.3], ["Hf", -1.27, 1.58, 0.76], ["Hf", -0.8, -0.68, -1.91], ["O", -2.22, 0.48, -0.85], ["O", 0.92, -1.69, -1.55], ["O", 0.36, 0.87, -2.52], ["O", -0.45, 0.8, 2.54], ["O", 0.52, 2.51, 0.94], ["O", 0.47, -2.49, 1.02], ["O", 2.3, 0.38, 1.69], ["O", 2.72, 0.47, -0.89], ["O", -1.83, -2.16, -0.67], ["O", -2.79, 0.4, 1.71]]}, "notes": {"on all the methods": ["These values are for this defect alone, spread at random, with no clusters or precipitates. The higher concentrations may be far more than the crystal can dissolve.", "A charged defect comes with free carriers or with other defects that balance its charge, and their own scattering is left out, as is any heat that carriers conduct. For a shallow dopant, the free carriers can scatter more than the dopant does.", "The charge's pull on the ions is included only within the supercell. In 16 tests in r²SCAN, carrying it on to 11 Å by Coulomb's law typically raised the added resistivity by about 10% (from −4 to +21%), so it's probably a little low here, unless other charges screen that pull. The rates at the lowest frequencies typically rose by half, and at most nearly threefold, while some others fell. In 56 more tests it moved the lowest resonance by over 10% in about a tenth, and at most by a factor of two.", "Spin–orbit coupling is left out.", "In r²SCAN, the added resistivity at 1e20 per cm³ changes by 0.72% without the finest mesh of wavevectors, by relaxation times, and by 1.4% if the second neighbours' own force constants come from the strain alone.", "One of the pure crystal's shear moduli can be found from its long waves in two ways, which elasticity requires to agree. As speeds of sound, they differ by 9% in r²SCAN, probably from errors in the supercell's most distant force constants. ", "The fit of r²SCAN's third-order constants leaves 9.4% of the cubic forces unexplained, against 3 to 6% in most of our crystals, so the pure crystal's scattering is less sure.", "The pure crystal's own force constants and scattering rates were calculated once beforehand, in 731 core-hours, which the runs below leave out.", "VASP prints its BRMIX warning once in a charged cell's first, rough run, since that starts from neutral atoms' density. That one is harmless."]}, "run_times": ["r²SCAN relaxation in VASP (72 atoms): 435 s on 16 vCPUs (Intel Xeon).", "r²SCAN force constants in VASP, 3 runs (72 atoms): 2,234 to 3,190 s each on 16 vCPUs (AMD EPYC).", "the change in the force constants, and the supercell's stability, 4 runs: 1 to 2 s each on 4 vCPUs (AMD EPYC, Intel Xeon).", "r²SCAN relaxation in VASP (144 atoms): 1,463 s on 32 vCPUs (Intel Xeon).", "r²SCAN force constants in VASP, 3 runs (144 atoms): 1,845 to 3,325 s each on 32 vCPUs (AMD EPYC, Intel Xeon).", "the T-matrix, and the Boltzmann equation in phono3py, 3 runs: 184 to 210 s each on 16 vCPUs (AMD EPYC).", "the scattering's phase shifts, for any resonances, 3 runs: 85 to 92 s each on 16 vCPUs (AMD EPYC).", "HSE06 relaxation in VASP (72 atoms): 895 s on 16 vCPUs (AMD EPYC).", "HSE06 force constants in VASP, 6 runs (72 atoms): 1,750 to 2,966 s each on 16 vCPUs (AMD EPYC, Intel Xeon).", "PBEsol relaxation in VASP (72 atoms): 123 s on 16 vCPUs (Intel Xeon).", "PBEsol force constants in VASP (72 atoms): 1,225 s on 16 vCPUs (AMD EPYC)."]}